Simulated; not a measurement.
{"formula": "Tl6SeI4", "space_group": "P4/mnc", "property": "large polarons", "method": {"name": "r²SCAN+rVV10, by Fröhlich's model and Feynman's solution of it, from the band masses, the Born charges and the vibrations at Γ, with the response to a field in r²SCAN", "program": "dft", "known_error": "In our tests on six simple semiconductors and halides, the electrons' coupling lay within 20% of the value that follows from measurements in five (listed by Devreese, arXiv:cond-mat/0004497) and was half of it in CuCl (whose measured phonon we took from memory), and holes, edges of d or f bands and compounds of Pb, Bi or Po weren't tested."}, "notes": ["Spin–orbit coupling is left out. Where an edge is made of the levels of Tl or Se or I, other than s levels, it can change that carrier's mass severalfold, and the other values change with the mass.", "Masses are in electron masses, at the polar phonons' energy from each band edge, and α is the Fröhlich coupling. The model leaves out short-range forces, which can trap a carrier whatever its α.", "The remaining notes are on the crystal's structure and ground state.", "Without spin–orbit coupling, the gap in r²SCAN+rVV10 of a halide of Tl or Pb is typically about 10% too narrow.", "With spin–orbit coupling a gap in r²SCAN+rVV10 is usually too narrow, so it needn't be nearer the real one than the gap without."], "caution": "Some of these results are doubtful; see the notes after them.", "structure": {"cell": {"a": 9.126, "c": 9.696}, "sites": [["Tl", "4e", 0, 0, 0.3064], ["Tl", "8h", 0.1106, 0.3181, 0], ["Se", "2a", 0, 0, 0], ["I", "8g", 0.1632, 0.6632, 0.25]], "relaxed_in": "r²SCAN+rVV10", "starting_structure": "a measured one from the Crystallography Open Database"}, "values": {"electron_frohlich_coupling": 1.47, "electron_polaron_binding_meV": 20, "electron_polaron_mass_m_e": 0.31, "hole_frohlich_coupling": 1.76, "hole_polaron_binding_meV": 24, "hole_polaron_mass_m_e": 0.47, "mean_longitudinal_polar_phonon_meV": 13}, "ground_state": {"method": "r²SCAN+rVV10", "program": "dft", "energy_above_hull_meV_per_atom": 0, "magnetic_order": "none"}, "notes_on_the_results": {"notes": ["ε∞ is 7.04 and ε₀ is 18.4, and 1/ε∞ − 1/ε₀, as a mean over directions, is 0.0876. The longitudinal polar modes that screen most lie between 11 and 17 meV.", "Electrons, at Γ: the conductivity mass is 0.22, and α uses ⟨√m⟩² = 0.26. Summed over the polar modes, α is 1.47, and with a mean phonon of 13 meV the length √(ħ/2mω) is 33.4 Å. The polaron is bound by 19.6 meV, and its mass is 0.31. With the band's anisotropy, the coupling is taken to add to the polaron's mass as α = 1.78 would in a round band. By direction and band, the masses run from about 0.10 to 0.50 or more, so one mass stands for them only roughly.", "Holes, at Γ: the conductivity mass is 0.31, and α uses ⟨√m⟩² = 0.38. Summed over the polar modes, α is 1.76, and with a mean phonon of 13 meV the length √(ħ/2mω) is 27.9 Å. The polaron is bound by 23.5 meV, and its mass is 0.47. With the band's anisotropy, the coupling is taken to add to the polaron's mass as α = 2.14 would in a round band. By direction and band, the masses run from about 0.15 to 0.72 or more, so one mass stands for them only roughly.", "The lowest vibration at Γ, at 14 cm⁻¹, is too near zero to tell whether the crystal would distort.", "The remaining notes are on the crystal's structure and ground state.", "The ground state's band edges weren't searched for again with spin–orbit coupling, so its gap with that may be too wide."]}, "run_times": {"this_property": ["r²SCAN+rVV10 finite-difference Γ-point phonons with their ground state (22 atoms, 3×3×3 k-mesh): 2.7 min on 16 vCPUs (AMD EPYC).", "r²SCAN DFPT permittivity and Born charges with their ground state (22 atoms, 3×3×3 k-mesh, 5×5×5 k-mesh for the density and further k-points of its own for the field's response): 4.3 min on 16 vCPUs (AMD EPYC).", "r²SCAN+rVV10 single point with band energies (22 atoms, 3×3×3 k-mesh, bands at 49 k-points): 24 s on 16 vCPUs (AMD EPYC).", "Together these used 2.0 vCPU-hours."]}}